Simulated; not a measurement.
{"material": "amorphous SiO₂/largely crystalline HfO₂ with an oxide layer of La", "family": "dipole layers between amorphous silica and largely crystalline hafnia", "design": {"dopant": "La", "codopant": null, "share": 50}, "added_cations_1e14_per_cm2": {"La": 7.26}, "method": "Learned potentials made this structure. NEP89 quenched the two films, and PET-MAD relaxed them, and then, with every mass set to 25 u, melted the middle of the stack at 5000 K, held it at 3200 K for 4.5 ps, cooled it to 1400 K in 9 ps and then to 100 K, and relaxed it. r²SCAN at 500 eV (PAW, Γ point, dipole correction) then relaxed it for up to 12 steps, towards 0.12 eV/Å. Atoms tagged 0 stayed where the potentials put them, and those tagged 2 moved as one body. The undoped stacks' and crystalline oxides' values were calculated beforehand in the DFT code, with the same PAW files. A threshold shift is the vacuum step of a blank, which is the same stack with a layer of HfO₂, less this stack's.", "check_against_measurements": "This method missed its check: for six elements, differences between mean shifts were 0.32 V off, where 0.25 was allowed and predicting no change gives 0.44. That supports a large change's direction, and not its size. The other quantities are unchecked.", "limits": "There is no silicon channel, gate metal or fixed charge, and the layer was put at the interface by hand. The potentials have no explicit long-range electrostatics. PET-MAD's energies favour large dipoles more than r²SCAN's do, so it probably exaggerates differences between layers. The slab's free faces can set its gap. The melt's height is fixed by an assumed volume for each oxide, which the added thickness mostly repeats.", "note": "This is one small glass. Its step scatters from glass to glass by 0.6 to 1.2 V, depending on the layer, so only the mean of many is a prediction. A state's shares are as the DFT code divides it among the atoms, and another division would give other shares.", "zero_of_the_shifts": "The blank only adds HfO₂ to HfO₂, which should shift nothing, yet its vacuum step lies 0.26 ± 0.05 V from that of the stack with no layer, for an unknown cause. So the zero of these shifts is unsure by about that much, and those from the blank were mostly more negative than the measured ones.", "threshold_shift_of_all_cells_V": {"mean": -0.573, "standard_error": 0.06, "cells": 127, "mean_from_the_stack_with_no_layer": -0.309}, "r2SCAN": {"vacuum_step_hafnia_less_silica_eV": -1.593, "slab_gap_eV": 3.937, "highest_filled_state_shares": {"O": 0.95, "Si": 0.03, "Hf": 0.0, "La": 0.02}, "lowest_empty_state_shares": {"O": 0.39, "Si": 0.0, "Hf": 0.44, "La": 0.17}, "threshold_shift_V": -0.025, "largest_force_left_eV_per_angstrom": 0.088, "dopants": {"La": {"effective_coordination_number": 5.04, "oxygen_bond_angstrom": 2.408, "share_of_its_oxygens_on_Si": 0.46, "share_of_its_oxygens_on_Hf": 0.69}}, "Si_O_Si_bridges": 40, "oxygens_on_one_Si": 16, "O_O_bonds": 0}, "structure_from_the_learned_potentials": {"cell_angstrom": [10.5, 10.5, 29.0], "elements": "O O O O Si O Si O O O O O Si O O Si Si Si O Si Si O O O Si O Si O O Si O O O Si O O O O O Si Si O O Si O O O O O Si Si O O O O O O Si Si O Si O O O Si Si O O Si O O Si O O Hf Hf O O O O O O O O O Hf Hf O Hf O Hf Hf Hf Hf O O Hf O Hf O O O O O O O O Hf Hf O Hf Hf Hf O O O Hf O O O O O O Hf O Hf O O O O O O Hf Hf O O O Hf O O O O Hf Hf O La La O La La O O O O O O O O La O O La La La", "tags": "10110000110111101011100100001110110111110001000101110100000011100101001011211212112221121211122221221211121222221122222121121111121221211112221211111111111111111111", "positions_angstrom": [[4.393, 8.745, 9.32], [8.443, 6.073, 7.594], [6.966, 5.943, 11.821], [8.729, 7.605, 12.663], [9.724, 2.888, 8.075], [2.887, 0.908, 7.78], [4.263, 3.494, 6.748], [10.034, 6.24, 5.584], [0.84, 8.947, 9.906], [6.884, 2.719, 12.918], [4.219, 4.968, 6.081], [9.07, 6.292, 10.292], [3.512, 1.795, 9.016], [5.231, 6.28, 9.911], [6.772, 6.94, 15.458], [7.697, 0.242, 5.605], [0.22, 0.831, 13.251], [8.454, 5.959, 5.961], [10.341, 9.789, 12.907], [8.034, 5.983, 15.726], [5.342, 3.246, 12.777], [3.634, 6.554, 7.942], [2.22, 6.694, 5.778], [1.736, 1.219, 12.735], [1.938, 1.7, 6.693], [7.77, 4.581, 5.371], [6.352, 8.117, 5.865], [4.83, 7.526, 5.72], [7.315, 4.598, 9.557], [8.806, 9.176, 13.005], [2.14, 3.823, 12.365], [3.028, 2.708, 5.992], [8.912, 8.856, 8.793], [8.732, 5.344, 9.02], [8.655, 2.882, 6.888], [9.182, 1.958, 9.283], [4.873, 3.909, 14.171], [5.314, 4.028, 11.324], [2.587, 2.063, 10.33], [2.62, 2.392, 11.922], [7.491, 9.409, 8.248], [9.236, 10.458, 5.161], [0.541, 7.594, 7.679], [1.634, 8.025, 11.046], [6.641, 9.567, 5.133], [3.904, 3.24, 8.34], [10.012, 4.357, 8.71], [6.734, 9.918, 9.57], [6.643, 8.289, 7.447], [3.988, 7.168, 9.377], [6.182, 5.208, 10.612], [2.471, 8.941, 12.046], [7.672, 0.173, 7.239], [0.681, 7.028, 11.857], [0.144, 10.117, 7.446], [0.609, 8.67, 5.278], [5.844, 3.1, 6.577], [0.024, 8.908, 8.527], [0.727, 7.261, 6.078], [7.322, 1.73, 5.053], [8.575, 6.221, 11.86], [9.619, 1.925, 12.765], [2.687, 7.015, 10.286], [1.306, 0.767, 5.521], [0.179, 10.134, 5.816], [5.167, 9.944, 10.075], [0.671, 2.4, 7.494], [9.194, 4.933, 12.678], [3.73, 6.478, 6.345], [7.495, 7.1, 5.319], [4.791, 0.946, 9.517], [7.357, 3.101, 5.959], [9.52, 6.406, 15.186], [4.909, 5.391, 20.273], [7.572, 7.211, 23.519], [4.17, 4.013, 18.802], [3.539, 3.556, 16.838], [8.72, 1.962, 23.947], [5.309, 8.489, 17.555], [9.046, 3.713, 22.134], [5.885, 3.189, 18.141], [3.029, 7.794, 19.081], [3.47, 5.458, 23.944], [1.072, 3.709, 21.941], [1.033, 8.961, 23.9], [6.184, 8.856, 15.692], [1.011, 3.72, 19.778], [8.721, 8.96, 23.947], [8.683, 3.325, 14.092], [6.321, 3.714, 21.934], [6.565, 9.767, 18.896], [8.935, 0.27, 15.934], [1.348, 7.036, 19.815], [7.572, 3.712, 23.52], [3.476, 8.965, 23.943], [6.28, 8.963, 23.888], [4.912, 8.964, 22.414], [10.217, 0.433, 17.488], [10.164, 8.962, 22.425], [3.475, 1.962, 23.943], [1.887, 5.948, 15.671], [3.791, 3.712, 22.126], [0.193, 0.835, 14.893], [7.413, 9.904, 17.022], [2.606, 2.558, 19.262], [3.796, 7.212, 22.134], [0.223, 6.928, 18.138], [4.911, 1.964, 22.413], [7.575, 0.21, 23.52], [1.031, 1.963, 23.902], [10.163, 1.963, 22.426], [2.325, 3.71, 23.524], [10.295, 0.144, 19.463], [4.823, 0.427, 18.22], [9.044, 7.215, 22.129], [6.275, 5.463, 23.891], [2.325, 7.212, 23.525], [6.322, 7.21, 21.932], [1.074, 7.215, 21.94], [8.156, 0.345, 19.42], [3.795, 0.214, 22.127], [2.318, 5.232, 19.541], [8.07, 1.923, 15.498], [2.33, 0.211, 23.525], [1.914, 10.475, 18.984], [8.674, 6.486, 19.21], [10.414, 3.838, 15.126], [10.265, 2.039, 20.24], [4.908, 2.092, 20.345], [1.027, 5.466, 23.892], [7.536, 4.561, 15.16], [8.718, 5.464, 23.944], [4.909, 5.461, 22.416], [4.982, 7.145, 19.308], [6.279, 1.965, 23.887], [4.92, 9.234, 20.209], [10.326, 5.546, 20.301], [0.204, 5.529, 16.613], [10.353, 8.745, 20.194], [9.048, 0.212, 22.134], [1.074, 0.211, 21.945], [6.323, 0.211, 21.934], [3.654, 0.601, 19.805], [10.159, 5.465, 22.419], [7.954, 10.093, 12.046], [7.319, 2.838, 19.922], [0.958, 5.476, 13.341], [4.643, 5.835, 17.81], [7.784, 1.438, 10.92], [3.056, 9.198, 17.059], [7.119, 7.817, 19.268], [8.318, 9.33, 14.598], [3.074, 0.677, 15.902], [7.762, 4.986, 19.8], [5.656, 0.074, 14.898], [0.348, 3.913, 17.887], [8.467, 5.833, 17.315], [4.264, 8.226, 15.145], [4.329, 5.706, 15.572], [4.163, 2.071, 12.503], [5.173, 9.957, 11.646], [1.5, 2.213, 16.505], [3.774, 10.08, 13.396], [5.332, 2.025, 16.134]]}, "structure_after_r2SCAN": {"cell_angstrom": [10.5, 10.5, 29.0], "elements": "O O O O Si O Si O O O O O Si O O Si Si Si O Si Si O O O Si O Si O O Si O O O Si O O O O O Si Si O O Si O O O O O Si Si O O O O O O Si Si O Si O O O Si Si O O Si O O Si O O Hf Hf O O O O O O O O O Hf Hf O Hf O Hf Hf Hf Hf O O Hf O Hf O O O O O O O O Hf Hf O Hf Hf Hf O O O Hf O O O O O O Hf O Hf O O O O O O Hf Hf O O O Hf O O O O Hf Hf O La La O La La O O O O O O O O La O O La La La", "tags": "10110000110111101011100100001110110111110001000101110100000011100101001011211212112221121211122221221211121222221122222121121111121221211112221211111111111111111111", "positions_angstrom": [[4.348, 8.825, 9.164], [8.443, 6.073, 7.594], [7.093, 6.107, 11.762], [8.728, 7.846, 12.556], [9.724, 2.888, 8.075], [2.887, 0.908, 7.78], [4.263, 3.494, 6.748], [10.034, 6.24, 5.584], [0.896, 9.029, 9.873], [6.975, 2.939, 12.839], [4.219, 4.968, 6.081], [9.092, 6.417, 10.176], [3.54, 1.796, 8.984], [5.313, 6.453, 9.879], [7.014, 7.22, 15.327], [7.697, 0.242, 5.605], [0.282, 1.025, 13.081], [8.454, 5.959, 5.961], [10.318, 10.027, 12.673], [8.274, 6.26, 15.604], [5.417, 3.409, 12.706], [3.634, 6.554, 7.942], [2.22, 6.694, 5.778], [1.835, 1.326, 12.627], [1.938, 1.7, 6.693], [7.77, 4.581, 5.371], [6.352, 8.117, 5.865], [4.83, 7.526, 5.72], [7.344, 4.647, 9.568], [8.816, 9.401, 12.937], [2.278, 3.929, 12.275], [3.028, 2.708, 5.992], [8.915, 8.862, 8.795], [8.758, 5.369, 9.006], [8.655, 2.882, 6.888], [9.187, 1.952, 9.268], [4.971, 4.063, 14.103], [5.326, 4.245, 11.301], [2.63, 2.081, 10.286], [2.733, 2.488, 11.847], [7.491, 9.409, 8.248], [9.236, 10.458, 5.161], [0.541, 7.594, 7.679], [1.608, 8.084, 11.039], [6.641, 9.567, 5.133], [3.904, 3.24, 8.34], [10.012, 4.357, 8.71], [6.739, 9.9, 9.576], [6.643, 8.289, 7.447], [3.998, 7.24, 9.344], [6.258, 5.378, 10.596], [2.356, 8.854, 12.228], [7.672, 0.173, 7.239], [0.532, 7.067, 11.66], [0.144, 10.117, 7.446], [0.609, 8.67, 5.278], [5.844, 3.1, 6.577], [0.024, 8.908, 8.527], [0.727, 7.261, 6.078], [7.322, 1.73, 5.053], [8.715, 6.436, 11.773], [9.715, 2.157, 12.619], [2.742, 7.107, 10.326], [1.306, 0.767, 5.521], [0.179, 10.134, 5.816], [5.154, 9.954, 9.99], [0.671, 2.4, 7.494], [9.318, 5.146, 12.6], [3.73, 6.478, 6.345], [7.495, 7.1, 5.319], [4.852, 0.985, 9.466], [7.357, 3.101, 5.959], [9.763, 6.633, 15.02], [5.26, 5.691, 20.103], [7.945, 7.517, 23.337], [4.492, 4.306, 18.643], [3.807, 3.812, 16.747], [9.093, 2.267, 23.765], [5.603, 8.782, 17.442], [9.419, 4.019, 21.952], [6.217, 3.487, 17.966], [3.372, 8.072, 18.947], [3.842, 5.764, 23.763], [1.445, 4.014, 21.76], [1.406, 9.267, 23.718], [6.423, 9.139, 15.567], [1.331, 4.029, 19.6], [9.094, 9.265, 23.766], [8.841, 3.58, 13.958], [6.693, 4.019, 21.753], [6.819, 10.127, 18.793], [9.13, 0.561, 15.844], [1.693, 7.321, 19.637], [7.945, 4.017, 23.339], [3.848, 9.271, 23.762], [6.652, 9.269, 23.707], [5.284, 9.269, 22.232], [10.467, 0.772, 17.336], [10.536, 9.268, 22.243], [3.848, 2.268, 23.761], [2.123, 6.136, 15.481], [4.164, 4.017, 21.944], [0.31, 1.015, 14.714], [7.54, 10.331, 16.888], [2.933, 2.848, 19.202], [4.169, 7.518, 21.952], [0.577, 7.243, 17.949], [5.284, 2.269, 22.232], [7.948, 0.516, 23.339], [1.404, 2.269, 23.72], [10.536, 2.268, 22.244], [2.698, 4.016, 23.342], [10.564, 0.452, 19.298], [4.982, 0.714, 18.051], [9.417, 7.52, 21.947], [6.648, 5.768, 23.709], [2.698, 7.517, 23.343], [6.695, 7.516, 21.751], [1.447, 7.52, 21.758], [8.445, 0.686, 19.262], [4.168, 0.52, 21.945], [2.655, 5.519, 19.355], [8.24, 2.186, 15.38], [2.702, 0.517, 23.344], [2.167, 10.776, 18.848], [9.024, 6.897, 19.079], [10.618, 4.049, 14.933], [10.588, 2.351, 20.064], [5.29, 2.359, 20.161], [1.4, 5.772, 23.711], [7.751, 4.82, 15.104], [9.09, 5.77, 23.762], [5.282, 5.767, 22.234], [5.337, 7.451, 19.138], [6.652, 2.27, 23.706], [5.229, 9.525, 20.068], [10.688, 5.846, 20.124], [0.463, 5.819, 16.47], [10.631, 9.02, 20.006], [9.421, 0.517, 21.953], [1.446, 0.516, 21.763], [6.696, 0.517, 21.752], [3.892, 0.961, 19.67], [10.532, 5.771, 22.238], [7.808, 10.312, 12.135], [7.68, 3.226, 19.708], [1.146, 5.642, 13.206], [4.964, 6.118, 17.658], [7.738, 1.575, 10.868], [3.341, 9.524, 16.973], [7.467, 8.211, 19.108], [8.491, 9.552, 14.571], [3.217, 0.929, 15.692], [8.115, 5.413, 19.695], [5.783, 0.299, 14.748], [0.648, 4.197, 17.711], [8.749, 6.211, 17.193], [4.483, 8.437, 15.061], [4.576, 5.975, 15.444], [4.288, 2.191, 12.411], [5.051, 9.884, 11.55], [1.711, 2.502, 16.23], [3.813, 10.165, 13.36], [5.6, 2.281, 15.976]]}, "run_times": ["melt and quench of 2 cells with the learned potential PET-MAD, 64 runs (164 atoms): 2,375 to 5,383 s each on 4 vCPUs (AMD EPYC, Intel Xeon).", "r²SCAN relaxation, 128 runs (164 atoms): 133 to 978 s each on 16 vCPUs (AMD EPYC, Intel Xeon).", "HSE06 single point, 4 runs (164 atoms): 462 to 799 s each on 16 vCPUs (AMD EPYC, Intel Xeon)."]}